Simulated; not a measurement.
{"formula": "Rb2PbUTe4", "space_group": "P2/m", "property": "electric field gradients and quadrupole couplings", "method": {"name": "r²SCAN+rVV10", "program": "dft", "known_error": "In our tests on 74 crystals, none a known magnet or with a U, 83 quadrupole couplings lay typically 10% from the measured ones, but small ones can be far off, and in four salts with nearly degenerate d orbitals Fe's Mössbauer splittings were mostly 1.6 to 3 times too large."}, "notes": ["The gradients are for atoms at rest. Vzz is the tensor's principal value of largest size. A coupling is the size of eQVzz/h, for the isotope's tabulated quadrupole moment Q (Stone, IAEA, INDC(NDS)-0833, 2021). A site's number counts its element's sites in the structure's order.", "Spin–orbit coupling is left out, which can move the gradients at and beside Pb, U and Te. In our tests it moved some heavy elements' by next to nothing, and Bi's in Bi₂Se₃ by over half.", "We haven't compared a gradient at Pb with measurement, so the known error doesn't cover it.", "The gradients are those of the magnetic state, whose order, uneven filling of the orbitals or slight distortion can give a site a gradient or an asymmetry that the structure's symmetry forbids. Where it makes a site's atoms differ, the largest is given. An NQR line leaves out the hyperfine field of that order, which would split it.", "The remaining notes are on the crystal's structure and ground state.", "A partly filled 5f shell has several states in r²SCAN, and a calculation can end in one that is up to 0.1 eV per atom above the lowest, with another gap and another ranking of the magnetic orders.", "The ground state's moments on uranium are the spins alone, without the orbital moments that spin–orbit coupling brings. The real moments on uranium, and their order, may be quite different, or they may vanish.", "With moments on an open 5f shell, the gap in r²SCAN+rVV10 was typically one to two thirds of HSE06's in our tests, both without spin–orbit coupling, which may narrow them.", "With spin–orbit coupling a gap in r²SCAN+rVV10 is usually too narrow, so it needn't be nearer the real one than the gap without.", "r²SCAN+rVV10 can choose the wrong magnetic order, or give one to a crystal that really has none."], "caution": "The crystal's structure or ground state is in some doubt; see the notes after the results.", "structure": {"cell": {"a": 8.045, "b": 4.627, "c": 8.735, "beta": 107.33}, "sites": [["Rb", "1a", 0, 0, 0], ["Rb", "1e", 0.5, 0.5, 0], ["Pb", "1f", 0, 0.5, 0.5], ["U", "1g", 0.5, 0, 0.5], ["Te", "2m", 0.2545, 0, 0.7048], ["Te", "2n", 0.2784, 0.5, 0.2975]], "relaxed_in": "r²SCAN+rVV10", "starting_structure": "a calculated one from the Alexandria database"}, "values": {"sites": {"Rb1": {"Vzz_1e21_V_per_m2": -2.57, "asymmetry": 0.25, "Vzz_axis": "at 44° to its shortest bond (to Te)", "isotope": "87Rb", "quadrupole_coupling_size_MHz": 8.3, "highest_NQR_line_MHz": 4.19}, "Rb2": {"Vzz_1e21_V_per_m2": -3.25, "asymmetry": 0.26, "Vzz_axis": "at 44° to its shortest bond (to Te)", "isotope": "87Rb", "quadrupole_coupling_size_MHz": 10.5, "highest_NQR_line_MHz": 5.3}, "Pb": {"Vzz_1e21_V_per_m2": 4.43, "asymmetry": 0.45}, "U": {"Vzz_1e21_V_per_m2": null}, "Te1": {"Vzz_1e21_V_per_m2": -8.07, "asymmetry": 0.34}, "Te2": {"Vzz_1e21_V_per_m2": 7.85, "asymmetry": 0.02}}}, "ground_state": {"method": "r²SCAN+rVV10", "program": "dft", "energy_above_hull_meV_per_atom": 0, "magnetic_order": "antiferromagnetic", "kind_of_order_is_decided_in_this_method": false}, "notes_on_the_results": {"notes": ["In 10²¹ V/m², Vzz comes out as −9.05 (asymmetry 0.57) at U. That isn't given as a value, since the f shell may be partly filled, and this calculation can't be relied on for which of its orbitals are filled.", "The remaining notes are on the crystal's structure and ground state.", "The magnetic order is undecided, since the lowest states are too close to rank with confidence."]}, "run_times": {"this_property": ["r²SCAN+rVV10 single point with electric field gradients (16 atoms, 64 k-points, spin-polarised): 3.3 min on 16 vCPUs (Intel Xeon)."]}}